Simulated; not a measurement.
{"material": "amorphous NbTaO₅ on InP", "family": "amorphous insulators on silicon, germanium and other cubic channels", "design": {"channel": "InP", "host": "Ta", "guest": "Nb", "share": 0.5, "nitrogen": 0}, "what": "one periodic stack of amorphous NbTaO₅ and InP(001), with two interfaces", "formula": "In48Nb19Ta19O107P40", "method": "A stack is periodic, with two abrupt interfaces on InP(001), and has no native oxide, interlayer, hydrogen or fixed charge. Both of the channel's faces end in In. The insulator has just enough extra anions to take the electrons of the faces' cut bonds. The insulator was melted and quenched between the faces by the learned potential PET-MAD, with every mass set to 25 u, under restraints that keep the channel whole, its back bonds free of anions, the anions apart and the film unpolarised. Then r²SCAN relaxed it for up to about eight steps at one k-point, with the channel's inner planes held, and lined up the two sides by the potentials at their atoms. The insulator's edges are medians over 6 cells of the glass alone, which PET-MAD quenched and r²SCAN relaxed. They are from PBE0 with 1/ε∞ of exact exchange, in one snapshot of PET-MAD's zero-point and 300 K vibrations. The channel's edges are HSE06's at r²SCAN's lattice, with the valence edge raised as spin–orbit coupling raises r²SCAN's. The code is our DFT code, but for the channel's lattice and spin–orbit shift and the glass's ε∞, which are VASP's.", "check_against_measurements": {"summary": "This method failed its check, against internal photoemission from one group on 12 channels and photoemission from seven groups on silicon. Between channels, a change in the insulator's conduction edge over the channel's valence edge was 0.68 eV off (root mean square), where 0.5 was allowed and predicting no change gives 0.70. A change of insulator was 0.69 eV off for electrons, against 0.64, and 0.87 for holes, against 0.92. Without silica, both were about twice as far off as predicting no change. Against internal photoemission, the conduction edges of insulators other than silica lay 0.5 eV too low on silicon, on average, and 0.5 eV too high on germanium. Barriers for holes were 0.7 eV too high on average, and Al₂O₃'s and HfO₂'s on silicon 0.9 to 2.3 eV too high. Nine of the alloy channels weren't compared, SiGe among them. The channel's gap, which the barrier for electrons subtracts, is unchecked, as are the density, the permittivity and the bonds.", "properties": {}}, "caveats": ["The potential feels no long-range field, and it sets where the ions near the interface end up, and so the interface's dipole. Melting eight pairs again in r²SCAN moved their mean barriers by up to 0.7 eV, and the standard errors leave that out.", "A stack has a gap if r²SCAN gives it over 0.3 eV at its one k-point. The others are averaged in, and the mean is unsound if they are the majority.", "By our own rule, a cell is partly crystallised if its cations' strongest Bragg peak is over half a perfect crystal's. Glassy ones have 0.15 to 0.4 of it, and some lie between.", "The hybrid's gaps of these glasses can miss those of real films by about 2 eV either way. Silica's is 9.9 eV against a measured 8.9 (Afanas'ev and Stesmans, 2000)."], "this_stack": {"electron_barrier_ev": 1.285, "hole_barrier_ev": 2.474, "r2scan_gap_at_one_k_point_ev": 1.731}, "mean_of_all_stacks": {"electron_barrier_ev": 1.304, "hole_barrier_ev": 2.455, "percent_with_a_gap": 100.0}, "partly_crystallised": false, "strongest_bragg_peak_of_the_cations": 0.238, "mean_atom_of_the_channel_faces": {"bonds_to_insulator_anions": 2.5, "bonds_to_insulator_cations": 0.0, "bonds_along_the_face": 0.0, "share_with_under_four_bonds": 0.0}, "largest_force_left_ev_angstrom": 0.082, "quench_ps": 13.8, "structure_from_learned_potential": {"lattice_angstrom": [[11.81, 0.0, 0.0], [0.0, 11.81, 0.0], [0.0, 0.0, 36.379]], "sites_fractional": [["In", 0.0036, 0.0074, 0.4046], ["In", 0.234, 0.2069, 0.4058], ["In", 0.0098, 0.5045, 0.3954], ["In", 0.2489, 0.7501, 0.4056], ["In", 0.4946, 0.989, 0.3992], ["In", 0.775, 0.2679, 0.4126], ["In", 0.5017, 0.5223, 0.4041], ["In", 0.8034, 0.7798, 0.4111], ["P", 0.1379, 0.3652, 0.3651], ["P", 0.3766, 0.1207, 0.3616], ["P", 0.1277, 0.8761, 0.3651], ["P", 0.3737, 0.6334, 0.3632], ["P", 0.6278, 0.3785, 0.3713], ["P", 0.8687, 0.1329, 0.3665], ["P", 0.6385, 0.8645, 0.3679], ["P", 0.8758, 0.6351, 0.3639], ["In", 0.9999, 0.2506, 0.3255], ["In", 0.249, 0.9969, 0.3232], ["In", 0.0042, 0.7542, 0.3238], ["In", 0.251, 0.4997, 0.3245], ["In", 0.5048, 0.2553, 0.3259], ["In", 0.7482, 0.0013, 0.3262], ["In", 0.5064, 0.755, 0.3246], ["In", 0.7492, 0.5008, 0.3261], ["P", 0.125, 0.125, 0.2841], ["P", 0.375, 0.375, 0.2841], ["P", 0.125, 0.625, 0.2841], ["P", 0.375, 0.875, 0.2841], ["P", 0.625, 0.125, 0.2841], ["P", 0.875, 0.375, 0.2841], ["P", 0.625, 0.625, 0.2841], ["P", 0.875, 0.875, 0.2841], ["In", 0.0, 0.0, 0.2435], ["In", 0.25, 0.25, 0.2435], ["In", 0.0, 0.5, 0.2435], ["In", 0.25, 0.75, 0.2435], ["In", 0.5, 0.0, 0.2435], ["In", 0.75, 0.25, 0.2435], ["In", 0.5, 0.5, 0.2435], ["In", 0.75, 0.75, 0.2435], ["P", 0.125, 0.375, 0.2029], ["P", 0.375, 0.125, 0.2029], ["P", 0.125, 0.875, 0.2029], ["P", 0.375, 0.625, 0.2029], ["P", 0.625, 0.375, 0.2029], ["P", 0.875, 0.125, 0.2029], ["P", 0.625, 0.875, 0.2029], ["P", 0.875, 0.625, 0.2029], ["In", 0.0, 0.25, 0.1623], ["In", 0.25, 0.0, 0.1623], ["In", 0.0, 0.75, 0.1623], ["In", 0.25, 0.5, 0.1623], ["In", 0.5, 0.25, 0.1623], ["In", 0.75, 0.0, 0.1623], ["In", 0.5, 0.75, 0.1623], ["In", 0.75, 0.5, 0.1623], ["P", 0.125, 0.125, 0.1217], ["P", 0.375, 0.375, 0.1217], ["P", 0.125, 0.625, 0.1217], ["P", 0.375, 0.875, 0.1217], ["P", 0.625, 0.125, 0.1217], ["P", 0.875, 0.375, 0.1217], ["P", 0.625, 0.625, 0.1217], ["P", 0.875, 0.875, 0.1217], ["In", 0.9851, 0.0168, 0.0812], ["In", 0.2533, 0.247, 0.0806], ["In", 0.9971, 0.4998, 0.0804], ["In", 0.2492, 0.7532, 0.0825], ["In", 0.5023, 0.001, 0.08], ["In", 0.7536, 0.2487, 0.0793], ["In", 0.5025, 0.4968, 0.0825], ["In", 0.745, 0.7558, 0.0807], ["P", 0.1262, 0.3738, 0.0407], ["P", 0.3888, 0.1349, 0.0383], ["P", 0.1231, 0.8916, 0.048], ["P", 0.3745, 0.6225, 0.0463], ["P", 0.6229, 0.3737, 0.041], ["P", 0.8852, 0.1462, 0.0347], ["P", 0.6253, 0.879, 0.0364], ["P", 0.8654, 0.6252, 0.0398], ["In", 0.0466, 0.2769, 0.9839], ["In", 0.2521, 0.0036, 0.0059], ["In", 0.0076, 0.7547, 0.0109], ["In", 0.2567, 0.4963, 0.002], ["In", 0.4993, 0.2725, 0.9919], ["In", 0.7666, 0.0035, 0.9991], ["In", 0.4915, 0.7381, 0.0024], ["In", 0.7215, 0.5179, 0.0006], ["O", 0.4753, 0.609, 0.7398], ["O", 0.838, 0.8008, 0.9208], ["O", 0.4496, 0.0027, 0.495], ["O", 0.8882, 0.5587, 0.8135], ["O", 0.3401, 0.6193, 0.9594], ["Nb", 0.3148, 0.6097, 0.6203], ["O", 0.2695, 0.4674, 0.7597], ["Ta", 0.5242, 0.5138, 0.5484], ["O", 0.5857, 0.5882, 0.8443], ["O", 0.0753, 0.7083, 0.5191], ["Ta", 0.8394, 0.8224, 0.8678], ["O", 0.38, 0.8816, 0.4292], ["Ta", 0.9651, 0.6872, 0.7934], ["O", 0.5493, 0.6398, 0.4433], ["O", 0.4813, 0.7197, 0.8056], ["O", 0.2308, 0.9967, 0.479], ["O", 0.1786, 0.1129, 0.828], ["Nb", 0.1436, 0.8533, 0.6461], ["O", 0.4143, 0.4264, 0.9791], ["O", 0.0307, 0.0424, 0.9257], ["O", 0.0081, 0.2116, 0.8626], ["O", 0.3063, 0.6691, 0.8557], ["O", 0.5809, 0.5987, 0.9751], ["O", 0.554, 0.019, 0.9172], ["Ta", 0.1963, 0.4568, 0.9066], ["O", 0.7873, 0.0176, 0.9416], ["Nb", 0.4545, 0.7082, 0.8573], ["Nb", 0.4219, 0.9191, 0.9214], ["Ta", 0.0667, 0.6647, 0.7214], ["Nb", 0.3827, 0.3288, 0.7669], ["O", 0.0418, 0.5629, 0.6756], ["O", 0.2676, 0.8174, 0.9136], ["O", 0.1015, 0.7354, 0.7676], ["O", 0.1001, 0.1291, 0.426], ["O", 0.8943, 0.8095, 0.8173], ["O", 0.2333, 0.6503, 0.7155], ["O", 0.2362, 0.7458, 0.466], ["Ta", 0.5476, 0.0882, 0.8039], ["Nb", 0.4754, 0.525, 0.9385], ["O", 0.3291, 0.0112, 0.9528], ["O", 0.6258, 0.1033, 0.8498], ["O", 0.2103, 0.2681, 0.897], ["O", 0.0761, 0.3196, 0.7904], ["O", 0.6881, 0.5264, 0.7877], ["O", 0.7689, 0.4442, 0.5054], ["O", 0.3504, 0.4644, 0.9049], ["O", 0.2864, 0.2969, 0.509], ["O", 0.0736, 0.812, 0.6029], ["O", 0.583, 0.425, 0.9186], ["O", 0.6033, 0.0747, 0.4371], ["Nb", 0.7455, 0.5387, 0.8393], ["Ta", 0.702, 0.2966, 0.5173], ["O", 0.4043, 0.0113, 0.8081], ["Nb", 0.2765, 0.1647, 0.93], ["Ta", 0.9029, 0.4158, 0.4773], ["Nb", 0.6169, 0.7124, 0.4818], ["O", 0.122, 0.4275, 0.8615], ["O", 0.1548, 0.0152, 0.6399], ["O", 0.8006, 0.2682, 0.4714], ["O", 0.7705, 0.1941, 0.8958], ["Nb", 0.1345, 0.376, 0.7436], ["O", 0.0396, 0.3347, 0.7015], ["Ta", 0.9499, 0.9028, 0.9371], ["Ta", 0.9545, 0.3125, 0.5781], ["O", 0.1565, 0.6191, 0.91], ["Nb", 0.0962, 0.4224, 0.6615], ["O", 0.4929, 0.8277, 0.9525], ["O", 0.3928, 0.4471, 0.4408], ["O", 0.2327, 0.097, 0.5693], ["O", 0.2544, 0.2569, 0.7466], ["O", 0.0774, 0.6665, 0.835], ["Ta", 0.2812, 0.0067, 0.8407], ["O", 0.4233, 0.4757, 0.5146], ["O", 0.066, 0.8021, 0.6863], ["O", 0.4047, 0.2291, 0.9435], ["O", 0.6328, 0.013, 0.7742], ["O", 0.0477, 0.34, 0.4689], ["O", 0.3642, 0.2205, 0.4445], ["O", 0.1726, 0.2672, 0.6388], ["Ta", 0.6938, 0.0358, 0.893], ["O", 0.6184, 0.6239, 0.5264], ["Ta", 0.1531, 0.7418, 0.8706], ["Nb", 0.148, 0.2861, 0.8351], ["O", 0.6737, 0.1307, 0.5174], ["O", 0.0157, 0.8251, 0.8856], ["Ta", 0.6006, 0.0282, 0.4855], ["O", 0.1543, 0.412, 0.9543], ["Nb", 0.1684, 0.037, 0.5238], ["O", 0.6922, 0.8902, 0.8689], ["O", 0.0753, 0.8163, 0.9558], ["O", 0.2047, 0.8707, 0.841], ["Ta", 0.1313, 0.3255, 0.5138], ["Ta", 0.1401, 0.15, 0.6092], ["Nb", 0.3497, 0.5416, 0.7154], ["O", 0.5624, 0.3031, 0.486], ["O", 0.437, 0.391, 0.7241], ["O", 0.8079, 0.2789, 0.5584], ["O", 0.2462, 0.6827, 0.5748], ["O", 0.9416, 0.2569, 0.9392], ["O", 0.2997, 0.8242, 0.9919], ["O", 0.3907, 0.5767, 0.6648], ["O", 0.8768, 0.4171, 0.4244], ["Ta", 0.2259, 0.7328, 0.9582], ["Ta", 0.9336, 0.1493, 0.9007], ["O", 0.4436, 0.864, 0.8703], ["O", 0.0634, 0.9376, 0.5411], ["O", 0.4429, 0.563, 0.5903], ["O", 0.7934, 0.4412, 0.9543], ["O", 0.1195, 0.2972, 0.5677], ["O", 0.4608, 0.7749, 0.4961], ["Nb", 0.5373, 0.5752, 0.7879], ["O", 0.1813, 0.4941, 0.4992], ["O", 0.7566, 0.4185, 0.8711], ["O", 0.7566, 0.703, 0.4601], ["O", 0.0876, 0.1674, 0.5111], ["O", 0.9148, 0.6815, 0.7434], ["O", 0.0626, 0.5191, 0.7471], ["O", 0.2697, 0.8737, 0.5336], ["O", 0.9054, 0.8931, 0.9878], ["O", 0.1364, 0.6383, 0.9916], ["O", 0.4927, 0.6471, 0.905], ["O", 0.2724, 0.7667, 0.6411], ["Nb", 0.1219, 0.6167, 0.4771], ["O", 0.9775, 0.3967, 0.5309], ["O", 0.8674, 0.9993, 0.8794], ["O", 0.2072, 0.5044, 0.6229], ["O", 0.1804, 0.1601, 0.9727], ["O", 0.6051, 0.3807, 0.554], ["O", 0.4547, 0.4516, 0.7991], ["O", 0.1301, 0.6089, 0.4236], ["Nb", 0.4091, 0.3355, 0.475], ["Nb", 0.1498, 0.7892, 0.5547], ["O", 0.984, 0.1625, 0.599], ["O", 0.2248, 0.4323, 0.6929], ["O", 0.2913, 0.3048, 0.8192], ["O", 0.904, 0.8986, 0.4315], ["O", 0.5005, 0.2215, 0.7798], ["O", 0.6482, 0.251, 0.9576], ["O", 0.9709, 0.3992, 0.6193], ["Nb", 0.7212, 0.3416, 0.9239], ["O", 0.653, 0.8811, 0.4863], ["Ta", 0.3461, 0.8708, 0.4811], ["O", 0.3247, 0.0588, 0.8873], ["O", 0.7857, 0.6728, 0.8655], ["O", 0.9687, 0.5645, 0.4725]]}, "structure_after_r2scan": {"lattice_angstrom": [[11.81, 0.0, 0.0], [0.0, 11.81, 0.0], [0.0, 0.0, 36.379]], "sites_fractional": [["In", 0.9996, 0.0004, 0.4055], ["In", 0.2302, 0.1987, 0.4057], ["In", 0.0024, 0.4982, 0.3958], ["In", 0.246, 0.7432, 0.4055], ["In", 0.4878, 0.9828, 0.3994], ["In", 0.7682, 0.2566, 0.4115], ["In", 0.4952, 0.5116, 0.403], ["In", 0.7969, 0.7761, 0.4118], ["P", 0.1348, 0.361, 0.3662], ["P", 0.3742, 0.1174, 0.3614], ["P", 0.1259, 0.8722, 0.3656], ["P", 0.3709, 0.6285, 0.3629], ["P", 0.6261, 0.3725, 0.3707], ["P", 0.8675, 0.126, 0.3663], ["P", 0.6348, 0.861, 0.3684], ["P", 0.8721, 0.6324, 0.3643], ["In", 0.9978, 0.2481, 0.3256], ["In", 0.2458, 0.9936, 0.3232], ["In", 0.0017, 0.7512, 0.3241], ["In", 0.2467, 0.4954, 0.3246], ["In", 0.5024, 0.2524, 0.3255], ["In", 0.7451, 0.9974, 0.326], ["In", 0.5037, 0.7518, 0.3246], ["In", 0.7475, 0.4984, 0.3259], ["P", 0.125, 0.125, 0.2841], ["P", 0.375, 0.375, 0.2841], ["P", 0.125, 0.625, 0.2841], ["P", 0.375, 0.875, 0.2841], ["P", 0.625, 0.125, 0.2841], ["P", 0.875, 0.375, 0.2841], ["P", 0.625, 0.625, 0.2841], ["P", 0.875, 0.875, 0.2841], ["In", 0.0, 0.0, 0.2435], ["In", 0.25, 0.25, 0.2435], ["In", 0.0, 0.5, 0.2435], ["In", 0.25, 0.75, 0.2435], ["In", 0.5, 0.0, 0.2435], ["In", 0.75, 0.25, 0.2435], ["In", 0.5, 0.5, 0.2435], ["In", 0.75, 0.75, 0.2435], ["P", 0.125, 0.375, 0.2029], ["P", 0.375, 0.125, 0.2029], ["P", 0.125, 0.875, 0.2029], ["P", 0.375, 0.625, 0.2029], ["P", 0.625, 0.375, 0.2029], ["P", 0.875, 0.125, 0.2029], ["P", 0.625, 0.875, 0.2029], ["P", 0.875, 0.625, 0.2029], ["In", 0.0, 0.25, 0.1623], ["In", 0.25, 0.0, 0.1623], ["In", 0.0, 0.75, 0.1623], ["In", 0.25, 0.5, 0.1623], ["In", 0.5, 0.25, 0.1623], ["In", 0.75, 0.0, 0.1623], ["In", 0.5, 0.75, 0.1623], ["In", 0.75, 0.5, 0.1623], ["P", 0.125, 0.125, 0.1217], ["P", 0.375, 0.375, 0.1217], ["P", 0.125, 0.625, 0.1217], ["P", 0.375, 0.875, 0.1217], ["P", 0.625, 0.125, 0.1217], ["P", 0.875, 0.375, 0.1217], ["P", 0.625, 0.625, 0.1217], ["P", 0.875, 0.875, 0.1217], ["In", 0.985, 0.0164, 0.081], ["In", 0.2536, 0.2457, 0.0806], ["In", 0.9969, 0.4989, 0.0804], ["In", 0.2491, 0.7529, 0.0824], ["In", 0.5025, 0.9999, 0.08], ["In", 0.754, 0.2486, 0.079], ["In", 0.5023, 0.4969, 0.0823], ["In", 0.7446, 0.7552, 0.0804], ["P", 0.1223, 0.3688, 0.0409], ["P", 0.3862, 0.1313, 0.038], ["P", 0.1194, 0.8882, 0.0475], ["P", 0.3715, 0.6196, 0.0458], ["P", 0.62, 0.3706, 0.0407], ["P", 0.8845, 0.1448, 0.0334], ["P", 0.6229, 0.8768, 0.0356], ["P", 0.862, 0.6207, 0.0394], ["In", 0.0408, 0.27, 0.9843], ["In", 0.2497, 0.9986, 0.0056], ["In", 0.0041, 0.75, 0.0108], ["In", 0.2516, 0.4918, 0.0022], ["In", 0.4952, 0.2679, 0.9921], ["In", 0.764, 0.0014, 0.9985], ["In", 0.4873, 0.7357, 0.002], ["In", 0.7176, 0.5136, 0.9999], ["O", 0.4619, 0.5978, 0.7381], ["O", 0.8315, 0.7913, 0.9203], ["O", 0.4446, 0.9896, 0.4959], ["O", 0.8801, 0.5492, 0.8124], ["O", 0.3368, 0.6152, 0.9593], ["Nb", 0.3051, 0.5916, 0.6178], ["O", 0.2582, 0.4532, 0.7586], ["Ta", 0.5164, 0.4974, 0.5461], ["O", 0.5781, 0.579, 0.8431], ["O", 0.0636, 0.6987, 0.5168], ["Ta", 0.8332, 0.8112, 0.8677], ["O", 0.3771, 0.8716, 0.4298], ["Ta", 0.959, 0.6762, 0.7934], ["O", 0.537, 0.6231, 0.4447], ["O", 0.4735, 0.711, 0.8044], ["O", 0.2232, 0.9826, 0.4785], ["O", 0.1706, 0.1049, 0.8281], ["Nb", 0.1335, 0.8359, 0.6448], ["O", 0.4092, 0.4214, 0.9792], ["O", 0.0235, 0.0344, 0.9254], ["O", 0.0018, 0.2047, 0.8627], ["O", 0.2993, 0.6603, 0.8551], ["O", 0.5756, 0.5937, 0.9745], ["O", 0.5488, 0.0113, 0.9157], ["Ta", 0.1903, 0.4467, 0.9061], ["O", 0.7822, 0.0095, 0.9405], ["Nb", 0.4474, 0.6993, 0.8565], ["Nb", 0.4158, 0.9128, 0.9202], ["Ta", 0.0565, 0.6482, 0.7204], ["Nb", 0.3735, 0.3183, 0.7672], ["O", 0.0349, 0.5445, 0.6739], ["O", 0.2601, 0.8115, 0.9132], ["O", 0.0983, 0.7131, 0.7668], ["O", 0.096, 0.1234, 0.4265], ["O", 0.89, 0.7996, 0.8167], ["O", 0.2226, 0.6327, 0.7134], ["O", 0.2335, 0.7346, 0.466], ["Ta", 0.5408, 0.0787, 0.8022], ["Nb", 0.47, 0.5195, 0.9389], ["O", 0.3269, 0.0055, 0.9524], ["O", 0.6209, 0.0921, 0.8477], ["O", 0.2071, 0.2618, 0.8959], ["O", 0.0693, 0.3069, 0.7892], ["O", 0.6778, 0.5165, 0.7864], ["O", 0.7642, 0.4291, 0.5052], ["O", 0.3436, 0.4574, 0.9054], ["O", 0.2796, 0.2852, 0.5066], ["O", 0.0629, 0.7948, 0.6018], ["O", 0.5762, 0.4161, 0.9198], ["O", 0.5983, 0.0626, 0.4374], ["Nb", 0.7353, 0.5287, 0.8382], ["Ta", 0.6964, 0.2816, 0.5163], ["O", 0.3965, 0.0054, 0.8076], ["Nb", 0.272, 0.1591, 0.9296], ["Ta", 0.8963, 0.4024, 0.4758], ["Nb", 0.6095, 0.6982, 0.4815], ["O", 0.1163, 0.4197, 0.8602], ["O", 0.1473, 0.9972, 0.6376], ["O", 0.7951, 0.2549, 0.4704], ["O", 0.7636, 0.1853, 0.8948], ["Nb", 0.1266, 0.3592, 0.7416], ["O", 0.0323, 0.3167, 0.6996], ["Ta", 0.9433, 0.8949, 0.9366], ["Ta", 0.9492, 0.2973, 0.5764], ["O", 0.1515, 0.6111, 0.9096], ["Nb", 0.0868, 0.4048, 0.6594], ["O", 0.4852, 0.8196, 0.951], ["O", 0.3848, 0.4212, 0.436], ["O", 0.2277, 0.0834, 0.5673], ["O", 0.2478, 0.2423, 0.7465], ["O", 0.0709, 0.6556, 0.8351], ["Ta", 0.2733, 0.9984, 0.8401], ["O", 0.4199, 0.46, 0.5107], ["O", 0.0549, 0.7834, 0.6848], ["O", 0.3996, 0.2233, 0.9433], ["O", 0.6222, 0.0026, 0.7718], ["O", 0.0402, 0.3264, 0.4678], ["O", 0.3611, 0.1951, 0.4454], ["O", 0.1666, 0.2496, 0.6375], ["Ta", 0.6883, 0.0273, 0.8914], ["O", 0.6129, 0.6084, 0.526], ["Ta", 0.1465, 0.7325, 0.8704], ["Nb", 0.1396, 0.2786, 0.8345], ["O", 0.6682, 0.1163, 0.5177], ["O", 0.0087, 0.8154, 0.8853], ["Ta", 0.5957, 0.0144, 0.4856], ["O", 0.1476, 0.4044, 0.9537], ["Nb", 0.1583, 0.0245, 0.5226], ["O", 0.6867, 0.8803, 0.868], ["O", 0.0687, 0.8085, 0.9555], ["O", 0.1968, 0.862, 0.8408], ["Ta", 0.1255, 0.3144, 0.5125], ["Ta", 0.1353, 0.1328, 0.6076], ["Nb", 0.3394, 0.5251, 0.7132], ["O", 0.5589, 0.2875, 0.4837], ["O", 0.4275, 0.3786, 0.7236], ["O", 0.8033, 0.2626, 0.5572], ["O", 0.2317, 0.6666, 0.5735], ["O", 0.9353, 0.249, 0.9388], ["O", 0.294, 0.8188, 0.9917], ["O", 0.3794, 0.5594, 0.6626], ["O", 0.8687, 0.4053, 0.4233], ["Ta", 0.2212, 0.727, 0.9581], ["Ta", 0.9265, 0.1417, 0.9006], ["O", 0.4365, 0.8554, 0.8692], ["O", 0.0538, 0.9255, 0.5408], ["O", 0.4307, 0.5443, 0.5874], ["O", 0.787, 0.434, 0.9537], ["O", 0.1147, 0.2858, 0.5663], ["O", 0.4558, 0.7626, 0.4974], ["Nb", 0.5278, 0.5681, 0.7856], ["O", 0.1721, 0.4832, 0.4981], ["O", 0.7465, 0.41, 0.8704], ["O", 0.7473, 0.6892, 0.4587], ["O", 0.0789, 0.1554, 0.5106], ["O", 0.9076, 0.6725, 0.7432], ["O", 0.05, 0.5003, 0.744], ["O", 0.2609, 0.8596, 0.5335], ["O", 0.8999, 0.8874, 0.9872], ["O", 0.1322, 0.6324, 0.9916], ["O", 0.4862, 0.639, 0.9036], ["O", 0.2603, 0.7479, 0.6396], ["Nb", 0.1152, 0.6069, 0.4756], ["O", 0.9708, 0.3841, 0.5297], ["O", 0.8615, 0.9895, 0.8786], ["O", 0.1984, 0.4857, 0.6213], ["O", 0.1759, 0.1544, 0.972], ["O", 0.5966, 0.3636, 0.5519], ["O", 0.4437, 0.4464, 0.7978], ["O", 0.1263, 0.6034, 0.4226], ["Nb", 0.4052, 0.3176, 0.4725], ["Nb", 0.1387, 0.7761, 0.5532], ["O", 0.9806, 0.1461, 0.5965], ["O", 0.2164, 0.4148, 0.6916], ["O", 0.2839, 0.296, 0.8184], ["O", 0.9022, 0.8897, 0.4329], ["O", 0.495, 0.2157, 0.7798], ["O", 0.6442, 0.2423, 0.9577], ["O", 0.9628, 0.3823, 0.6184], ["Nb", 0.7148, 0.3334, 0.9237], ["O", 0.6473, 0.8674, 0.4853], ["Ta", 0.3424, 0.859, 0.4815], ["O", 0.3162, 0.0495, 0.8868], ["O", 0.7779, 0.6625, 0.8646], ["O", 0.9637, 0.5505, 0.4694]]}, "definitions": "The barrier for holes is the channel's valence edge less the insulator's, and that for electrons is the insulator's conduction edge less the channel's. By our own rule, the glass's valence edge passes over one filled level for every 20 anions, which in oxides usually puts it 0.2 to 0.7 eV under the highest, and with nitrogen can put it further. Its conduction edge passes over up to as many empty levels that are spread over fewer than ten atoms.", "run_times": ["r²SCAN and HSE06 on the channel's crystal in our DFT code (8 atoms): 28 s on 16 vCPUs (AMD EPYC).", "melt, quench and vibrations of the glass with PET-MAD, 6 runs (98 atoms): 1,525 to 1,622 s each on 4 vCPUs (AMD EPYC).", "r²SCAN relaxation of the glass in our DFT code, 6 runs (98 atoms): 204 to 607 s each on 16 vCPUs (AMD EPYC, Intel Xeon).", "levels of the glass in our DFT code, once with HSE06 and twice with dielectric-dependent PBE0, 6 runs (98 atoms): 235 to 574 s each on 16 vCPUs (AMD EPYC, Intel Xeon).", "melt and quench of the insulator on the channel with PET-MAD, 10 runs (233 atoms): 702 to 1,533 s each on 16 vCPUs (AMD EPYC, Intel Xeon).", "r²SCAN relaxation of the stack in our DFT code, 10 runs (233 atoms): 238 to 518 s each on 16 vCPUs (AMD EPYC, Intel Xeon)."]}